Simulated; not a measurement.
{"formula": "VW2Mo2", "space_group": "R-3m", "property": "optical response and colour of a metal", "method": {"name": "r²SCAN", "program": "dft", "known_error": "In our tests on 21 metals, its reflectance near 633 nm missed the measured one by 4 percentage points in the median, but by 19 to 28 in copper, TiN and AuAl₂, and in an earlier test by 38 in VN."}, "notes": ["The spectrum is that of independent particles, without local fields or spin–orbit coupling. The free electrons' damping isn't calculated, but taken as 0.1 eV. The transitions between bands are smeared by 0.1 eV, and their lifetimes, which would smooth peaks and dips, are left out.", "A reflectance is a flat surface's at normal incidence, and the colour is that of its mirror reflection in daylight. They and ε are means over polarisations. The film is free-standing and has that mean ε, and the sunlight is AM1.5G. The sphere is far smaller than the wavelength, and a value for a range is a mean over photon energy.", "The lowest plasmon is taken as the first energy at which ε₁ rises through zero with an ε₂ under 2, or under 5 if that zero is sharp. The strongest peak of energy loss can lie far higher. Over 8 eV ε₁ often grazes zero, so the plasmon can be many eV wide, and another zero could have counted. Its energy hasn't been tested against measurement."], "caution": "The crystal's structure or ground state is in some doubt; see the notes after the results.", "values": {"unscreened_plasma_energy_of_free_electrons_eV": 7.02, "polarisation_of_plasmon_and_onset": "none, as they are those of the mean ε", "lowest_plasmon_eV": 10.93, "interband_onset_eV": null, "reflectance_percent": {"450 nm": 56, "550 nm": 56, "633 nm": 58, "650 nm": 59}, "permittivity_at_633_nm": {"ε1": -0.04, "ε2": 27}, "interband_ε2": {"0.5 eV": 27, "0.75 eV": 24, "1 eV": 37, "1.25 eV": 37, "1.5 eV": 32, "2 eV": 26, "3 eV": 21, "5 eV": 24}, "plasmonic_quality_−ε1/ε2_at_633_nm": 0.0, "colour_CIELAB": {"L*": 80, "a*": 2, "b*": 1, "C*": 2}, "sunlight_absorbed_by_an_opaque_piece_percent": 36, "daylight_through_a_10_nm_film_percent": 17, "width_of_hyperbolic_range_eV": 0.0, "absorption_of_a_small_sphere_in_water_um2_per_um3": {"400 to 700 nm": 10, "700 to 1350 nm": 4.1}, "mean_interband_ε2_from_800_to_2500_nm": 31}, "structure": {"cell": {"a": 4.418, "c": 13.554}, "sites": [["V", "3a", 0, 0, 0], ["W", "6c", 0, 0, 0.2013], ["Mo", "6c", 0, 0, 0.3998]], "relaxed_in": "r²SCAN", "starting_structure": "a guess, made by putting other elements into another crystal's structure, and relaxing or resizing it with learned potentials"}, "ground_state": {"method": "r²SCAN", "program": "dft", "energy_above_hull_meV_per_atom": 0, "magnetic_order": "none"}, "notes_on_the_results": {"notes": ["The mean ε₁ first rises through zero at 1.97 eV, but with an ε₂ of 27 that is too damped to count as a plasmon. The lowest zero that is sharp, or has little loss, is the plasmon at 10.93 eV.", "Up to 8 eV, the mean ε₂ of the transitions between bands has local peaks of 38 at 1.1 eV and 26 at 4.8 eV. It is already over 1 at 0.3 eV, the lowest energy that is looked at, so no onset is given. A clear window, in which it stays under 1 just above the plasmon, is looked for only where the plasmon lies under 5 eV.", "The absorption of a small sphere of it in water has no strong, clear peak between 0.5 and 5 eV, but rises to 21 μm² per μm³ by 5 eV. The sphere's plasmon needs ε₁ near −3.5 and a small ε₂.", "From 2.84 eV to 2.96 eV, ε₁ is negative for one polarisation and positive for another, and that is the widest of several such stretches. But to count as hyperbolic it has to be larger in size than ε₂ in both, and no such range is 0.05 eV wide. Within that stretch it comes nearest at 2.92 eV, where ε is −0.28 + 22i across c and 0.51 + 22i along c.", "The remaining notes are on the crystal's structure and ground state.", "Learned potentials relaxed some other structures of this formula and put them higher, and DFT didn't calculate them, so one may still be lower."]}, "run_times": {"this_property": ["r²SCAN single point with independent-particle optics (5 atoms, 800 k-points, 49 empty bands, k·p interpolation between the k-points): 12 min on 4 vCPUs (AMD EPYC)."]}}